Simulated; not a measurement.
{"step": "CH3C(CH)N* → CH2C(CH)N* + H*", "face": "CoSi₂(110)", "about": "Part of a network of reactions for the thermal atomic layer deposition of CoSi2 on itself. The slab was cut from the crystal at rev-vdW-DF2's lattice (a = 5.349 Å), and is 7.6 Å thick, with its lowest 60% of atoms held and Co and Si outermost. In rev-vdW-DF2 its surface energy is 16% above that of the lowest face that was tried, (111), at chemical potentials midway between those of the film's equilibria with its two neighbouring solids. In rev-vdW-DF2's tests of this slab with Cl, CO and an adatom, a finer k-mesh than the energies' moved an energy of adsorption by up to 0.03 eV (1.8%), a wider cell (where the site was the same) by 0.02 eV (1.3%), and more held layers by 0.03 eV (1.8%), where the percentages are of those energies' mean size.", "method": "Plane-wave PAW DFT in our DFT code. rev-vdW-DF2 made the structures and vibrations, from starts that learned potentials proposed, and r²SCAN+rVV10, optB88-vdW and RPBE are single points on those structures. optB88-vdW is close kin to rev-vdW-DF2, so their agreement shows little, and RPBE has no dispersion, so it binds large fragments too weakly. A star marks what is adsorbed. Each fragment is alone in its cell on a clean face, where a film that grows is crowded and rough. Energies are electronic, with no zero-point energy unless they say so. The slab is Co30Si60, with its lowest 54 atoms held, in a cell of 1.21 nm² by 25 Å, with a dipole correction. Its k-mesh is 2×2 shifted for structures and 3×3 shifted for energies, which are extrapolated from a Gaussian smearing of 0.2 eV. Each energy had a search for lower electronic states. rev-vdW-DF2's also tested for a magnet, and the other methods have spin only where it found one. Wavenumbers are with the slab held still, so by the reduced mass the stretch of a bond to one of its atoms is too low, by up to about half where that atom is much the lighter. Reactants and products are each at their lowest found, and apart, from runs that aren't among those timed here. Atoms count as bonded within 1.22 times the sum of their covalent radii plus 0.1 Å, and hollows of different stacking aren't told apart.", "search": "The learned potential PET-MAD began 18 scans and 40 guesses with the bonds half made, and refined the lowest, which it also tried at 24 other places. Another learned potential climbed from 32 copies of the lowest tops. DFT tried 4 of the lowest paths, and a lower one may exist. Moves between sites and conformers are taken to be faster than the step. One calculator jumped between all these structures, which is the likely cause of any warning on its trajectory's energy.", "known_errors": ["Against 15 barriers of small molecules on Ru, Rh, Ir and NiAl, derived from measurements (three are those of functionals that match molecular beams, one of them RPBE), the mean absolute error was 0.41 eV (46% of the mean size) in rev-vdW-DF2, 0.50 (55%) in r²SCAN+rVV10, 0.35 (39%) in optB88-vdW and 0.16 (18%) in RPBE. On average rev-vdW-DF2 put the 7 from the gas 0.56 eV (77%) too low, the 5 splittings on the surface 0.29 eV (31%) too low and the 3 recombinations 0.28 eV (22%) too high. In rev-vdW-DF2, 29 differences between them of over 0.2 eV (0.87 on average) were 58% off, and 86% had the right sign. So rev-vdW-DF2 missed our pass mark (0.2 eV and 25%, with differences under 50% off and 85% right in sign). RPBE met it. Trends between faces are barely tested. No measured case had a halogen, a precursor or a large ligand, or was on Mo or a silicide.", "A random 162 steps were searched again on PET-MAD alone, about three times as hard and from another seed. In rev-vdW-DF2 its top was over 0.1 eV lower (about 14% of a typical barrier) in 24, and that much higher in 11. Only 10 of the lower ones were converged saddles that lead to the products, and those were at most 0.5 eV lower.", "As a test of the program alone, VASP made r²SCAN+rVV10 single points on the same structures for 1099 steps of smaller fragments without spin. Its barriers differed from our DFT code's by a mean 0.004 eV (0.6% of their mean size), and by at most 0.03."], "outcome": "The top is a saddle that was converged on DFT's forces, with a negative curvature along its mode. DFT relaxations from its two sides gave the structures before and after it. Those could stop at 0.05 eV/Å, so either may be a shelf and no true minimum.", "top_above_the_reactants_eV": {"rev-vdW-DF2": 0.98, "r²SCAN+rVV10": 1.01, "optB88-vdW": 1.01, "RPBE": 1.11, "range": "0.13 eV, 13% of their mean size (0.03 eV without RPBE)"}, "reaction_energy_eV": {"rev-vdW-DF2": 0.02, "r²SCAN+rVV10": -0.2, "optB88-vdW": 0.13, "RPBE": 0.29, "range": "0.49 eV, 306% of their mean size (0.33 eV without RPBE)", "signs": "differ"}, "rates": {"about": "By transition-state theory, at kT/h over the highest in free energy of the top and the two sides, with no tunnelling, diffusion or count of equivalent paths. Where two fragments meet, a constant is per site, and is to be multiplied by both coverages. The adsorbate's atoms vibrate harmonically on a rigid slab, with imaginary modes and those under 50 cm⁻¹ raised to that, which understates the entropy of what is loosely bound.", "°C": [200, 300, 400], "forward": {"rev-vdW-DF2_zero_point_change_to_the_top_eV": -0.18, "rev-vdW-DF2_prefactor_over_the_top_at_300_°C_per_s": "1.7e+12", "log10_rate_constant_per_s": {"rev-vdW-DF2": [3.6, 5.2, 6.3], "r²SCAN+rVV10": [3.3, 4.9, 6.1], "optB88-vdW": [3.3, 4.9, 6.0], "RPBE": [2.3, 4.1, 5.3], "range": [1.3, 1.1, 1.0], "range_without_RPBE": [0.3, 0.3, 0.3]}}, "backward": {"rev-vdW-DF2_zero_point_change_to_the_top_eV": -0.05, "rev-vdW-DF2_prefactor_over_the_top_at_300_°C_per_s": "1.5e+13", "log10_rate_constant_per_s": {"rev-vdW-DF2": [3.4, 5.2, 6.4], "r²SCAN+rVV10": [0.7, 3.0, 4.5], "optB88-vdW": [4.2, 5.8, 7.0], "RPBE": [4.9, 6.4, 7.5], "range": [4.2, 3.4, 3.0], "range_without_RPBE": [3.5, 2.8, 2.5]}}}, "in_rev-vdW-DF2": {"apart": {"CH3C(CH)N*": "C to 1 Co and 1 Si; N to 2 Si", "CH2C(CH)N*": "C to 1 Co and 1 Si (×2); N to 2 Si", "H*": "H to 1 Co and 1 Si"}, "along_the_path": {"before": {"eV_against_the_top_on_the_structures_mesh": -0.98, "parting_C4–H7_Å": 1.1, "bonded": "C to 1 Co and 1 Si; N to 2 Si"}, "top": {"eV_against_the_top_on_the_structures_mesh": 0.0, "parting_C4–H7_Å": 1.74, "bonded": "C to 1 Co and 1 Si; H to 1 Co and 1 Si; N to 2 Si"}, "after": {"eV_against_the_top_on_the_structures_mesh": -0.16, "parting_C4–H7_Å": 2.64, "bonded": "C to 1 Co and 1 Si; H to 1 Co and 1 Si; N to 2 Si"}}, "at_the_top": {"bonds_to_the_slab_Å": {"C1–Si(s)": [1.92], "C1–Co(s)": [2.01], "H7–Co(s)": [1.71], "H7–Si(s)": [1.84], "N8–Si(s)": [1.79, 1.83]}, "own_bonds_Å": {"C1–H2": 1.1, "C1–C3": 1.48, "C3–C4": 1.39, "C4–H5": 1.09, "C4–H6": 1.09, "C3–N8": 1.38}, "bader_charge_e": -2.29, "bader_charges_e": {"C1": -0.82, "H2": 0.04, "C3": 0.45, "C4": -0.08, "H5": 0.04, "H6": 0.05, "H7": -0.2, "N8": -1.77}, "work_function_eV": {"clean": 5.09, "with_it": 4.79}, "d_band_centre_of_the_bonded_atoms_when_clean_eV": -1.17, "largest_move_of_a_slab_atom_Å": 0.17, "wavenumbers_cm-1": "620i 193 258 284 354 416 435 564 636 647 713 719 797 874 920 953 1006 1138 1247 1340 1462 2969 3050 3145", "structure_Å": "C1 0.00 0.00 1.45; H2 -0.28 -0.59 2.34; C3 0.81 1.20 1.78; C4 1.93 1.13 2.60; H5 2.16 0.21 3.14; H6 2.43 2.04 2.94; H7 2.91 0.91 1.18; N8 0.59 2.34 1.05; Co(s) -1.45 0.13 0.07; Si(s) 0.53 -1.24 0.09; Co(s) 3.75 1.85 0.02; Si(s) 3.20 -0.36 -0.12; Si(s) -0.80 2.30 -0.08; Si(s) 1.83 3.16 -0.01"}}, "run_times": ["a search for a fragment's poses with the learned potential PET-MAD (98 atoms): 908 s on 16 vCPUs (AMD EPYC).", "a search for a step's saddles with the learned potential PET-MAD (98 atoms): 649 s on 16 vCPUs (Intel Xeon).", "rev-vdW-DF2 search for a saddle and its ends in our DFT code, with the learned potential PET-MAD choosing the steps, 2 runs (98 atoms): 566 to 1,597 s each on 16 vCPUs (AMD EPYC, Intel Xeon).", "rev-vdW-DF2 relaxation of a slab in our DFT code (90 atoms): 25 s on 16 vCPUs (AMD EPYC).", "rev-vdW-DF2 single point on a slab in our DFT code, with a search for lower electronic states, 3 runs (90 to 98 atoms): 59 to 470 s each on 16 vCPUs (AMD EPYC, Intel Xeon).", "r²SCAN+rVV10 single point on a slab in our DFT code, with a search for lower electronic states, 2 runs (90 to 98 atoms): 132 to 323 s each on 16 vCPUs (AMD EPYC, Intel Xeon).", "optB88-vdW single point on a slab in our DFT code, with a search for lower electronic states, 2 runs (90 to 98 atoms): 154 to 205 s each on 16 vCPUs (Intel Xeon).", "RPBE single point on a slab in our DFT code, with a search for lower electronic states, 2 runs (90 to 98 atoms): 38 to 50 s each on 16 vCPUs (AMD EPYC).", "searches for saddles and their ends with a learned potential, and not DFT (98 atoms): 19 s on one shared H100.", "rev-vdW-DF2 force constants of an adsorbate by finite differences in our DFT code, 2 runs (98 atoms): 373 to 935 s each on 16 vCPUs (AMD EPYC, Intel Xeon)."]}